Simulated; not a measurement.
{"formula": "Bi6Zn3Fe4O24", "space_group": "P-1", "property": "effective masses", "method": {"name": "r²SCAN+U without spin–orbit coupling or phonons, as the bare bands' conductivity masses, averaged over each edge's carriers at 300 K", "program": "The DFT code and BoltzTraP2 26.3.1"}, "notes": ["A carrier's mass is the harmonic mean over directions.", "The distance to the next band is the least at one k-point, among the states within 0.1 eV of the edge.", "Spin–orbit coupling on its heavy atoms can change the masses markedly.", "The moments are held in their order, which a real crystal may have lost at 300 K. Another order, even of nearly the same energy, can halve or double a heavy mass.", "These masses can depend strongly on the U, and with the same U two codes differed by a quarter in one of our tests. Real carriers in such a crystal may hop as small polarons, which are left out.", "Coordinates of k are in the reciprocal axes of the conventional cell.", "The remaining notes are on the crystal's structure and ground state.", "In our tests on oxides, the gap in r²SCAN with a U missed measured ones by 0.5 eV on average, and was about as often too wide as too narrow.", "r²SCAN+U can choose the wrong magnetic order, or give one to a crystal that really has none."], "caution": "Some of these results are doubtful; see the notes after them.", "structure": {"cell": {"a": 6.521, "b": 7.802, "c": 11.191, "alpha": 104.64, "beta": 97.68, "gamma": 109.6}, "sites": [["Bi", "2i", 0.1026, 0.9054, 0.6058], ["Bi", "2i", 0.3636, 0.3313, 0.2298], ["Bi", "2i", 0.3697, 0.8113, 0.1917], ["Zn", "1a", 0, 0, 0], ["Zn", "2i", 0.0293, 0.4858, 0.7006], ["Fe", "2i", 0.2623, 0.3707, 0.9087], ["Fe", "2i", 0.4737, 0.7728, 0.4841], ["O", "2i", 0.0352, 0.6718, 0.1764], ["O", "2i", 0.0413, 0.2823, 0.2935], ["O", "2i", 0.1383, 0.7036, 0.464], ["O", "2i", 0.158, 0.2658, 0.0479], ["O", "2i", 0.198, 0.1134, 0.4989], ["O", "2i", 0.2565, 0.1118, 0.786], ["O", "2i", 0.2933, 0.0261, 0.1357], ["O", "2i", 0.3242, 0.5363, 0.7987], ["O", "2i", 0.3729, 0.6154, 0.302], ["O", "2i", 0.4219, 0.6213, 0.0472], ["O", "2i", 0.4709, 0.6382, 0.5972], ["O", "2i", 0.4824, 0.0085, 0.6176]], "relaxed_in": "r²SCAN+U (U = 2.5 eV on Fe)", "starting_structure": "a calculated one from the Materials Project"}, "values": {"electron_mass_mₑ": 0.32, "electron_masses_by_direction_mₑ": {"at 19° from the normal to the ab plane": 0.3, "across that direction": 0.32}, "electron_density_of_states_mass_mₑ": 0.3, "effective_density_of_conduction_states_at_300_K_per_cm3": 4.1e+18, "conduction_bottom_at": "Γ", "distance_to_the_next_conduction_band_of_its_spin_eV": 1.05, "hole_mass_mₑ": 9.2, "hole_masses_by_direction_mₑ": {"at 15° from [01−1]": 5.7, "at 6° from the normal to the bc plane": 12, "at 7° from [011]": 16}, "hole_density_of_states_mass_mₑ": 7.9, "effective_density_of_valence_states_at_300_K_per_cm3": 5.6e+20, "valence_top_at": "zone-boundary point k = (0.5, 0, 0)", "distance_to_the_next_valence_band_of_its_spin_eV": 0.08}, "ground_state": {"method": "r²SCAN+U", "program": "dft", "energy_above_hull_meV_per_atom": 135, "magnetic_order": "antiferromagnetic"}, "notes_on_the_results": {"notes": ["The gap of these bands, 0.23 eV, is well under HSE06's, 1.00, but HSE06 can overstate the gaps of such compounds, so either may be the nearer.", "The real crystal may be a metal, without these band edges.", "The remaining notes are on the crystal's structure and ground state.", "The ground state's band edges weren't searched for again with spin–orbit coupling, so its gap with that may be too wide."], "on_the_method": {"known_error": "We have no test on magnets or on bands as narrow as its holes', whose masses depend strongly on the functional and the U, and whose real carriers often hop as small polarons."}}, "run_times": {"this_property": ["r²SCAN+U single point with band energies, 6 runs (37 atoms, 90 k-points, spin-polarised): from 2.1 min (bands at 62 k-points) to 9.4 min (bands at 320 k-points) on 16 vCPUs (AMD EPYC), summing to 31 min.", "BoltzTraP2, band interpolation and Boltzmann transport (37 atoms, 12 bands, 597 irreducible k-points): 27 s on 4 vCPUs (AMD EPYC).", "Together these used 8.3 vCPU-hours."]}}